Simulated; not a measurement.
{"formula": "FeGeF6", "space_group": "P-1", "property": "Raman spectrum", "method": {"name": "harmonic modes at Γ, from force constants by displacements in r²SCAN+U", "program": "The DFT code, with our own scripts for the modes and their symmetries", "known_error": "In our tests on 11 magnets with a gap, ten of them with a U, half of 62 measured Raman lines were met within 1.2%, and nine in ten within 3.8%."}, "notes": ["Only a few kinds of bond are examined in naming a mode's motion, so it may also stretch others.", "Scattering by magnons is left out.", "The remaining notes are on the crystal's structure and ground state.", "In our tests on five chlorides and bromides, the gap in r²SCAN with a U was up to 1.5 eV too narrow. We have tested no fluoride, whose gap may be several eV too narrow.", "r²SCAN+U can choose the wrong magnetic order, or give one to a crystal that really has none.", "With a U, an order of the d orbitals can distort a crystal far more than it really does."], "structure": {"cell": {"a": 4.933, "b": 5.004, "c": 5.334, "alpha": 63.06, "beta": 62.73, "gamma": 60.84}, "sites": [["Fe", "1a", 0, 0, 0], ["Ge", "1h", 0.5, 0.5, 0.5], ["F", "2i", 0.1412, 0.3972, 0.7351], ["F", "2i", 0.2658, 0.8509, 0.2712], ["F", "2i", 0.4033, 0.7312, 0.7262]], "relaxed_in": "r²SCAN+U (U = 2.5 eV on Fe)", "starting_structure": "a calculated one, made by putting other elements into a structure from the Materials Project or the Crystallography Open Database and relaxing it with the learned potential PET-OMat"}, "values": {"lines_allowed_by_symmetry": 9, "strongest_line_cm-1": null, "strongest_line_percent_of_area": null, "strongest_line_efficiency_1e-9_per_cm_per_sr": null, "total_efficiency_1e-9_per_cm_per_sr": null, "lines": [{"frequency_cm-1": 96, "symmetry": "Ag", "kinetic_energy_and_motion": "F 100%; turns GeF₆ groups"}, {"frequency_cm-1": 124, "symmetry": "Ag", "kinetic_energy_and_motion": "F 100%; turns GeF₆ groups"}, {"frequency_cm-1": 201, "symmetry": "Ag", "kinetic_energy_and_motion": "F 100%; turns GeF₆ groups"}, {"frequency_cm-1": 321, "symmetry": "Ag", "kinetic_energy_and_motion": "F 100%; bends GeF₆ groups"}, {"frequency_cm-1": 323, "symmetry": "Ag", "kinetic_energy_and_motion": "F 100%; bends GeF₆ groups"}, {"frequency_cm-1": 338, "symmetry": "Ag", "kinetic_energy_and_motion": "F 100%; bends GeF₆ groups"}, {"frequency_cm-1": 380, "symmetry": "Ag", "kinetic_energy_and_motion": "F 100%; stretches Ge–F antisymmetrically"}, {"frequency_cm-1": 478, "symmetry": "Ag", "kinetic_energy_and_motion": "F 100%; stretches Ge–F antisymmetrically"}, {"frequency_cm-1": 651, "symmetry": "Ag", "kinetic_energy_and_motion": "F 100%; stretches Ge–F symmetrically"}], "optical_modes_by_where_symmetry_allows_them": {"Raman": "9Ag", "infrared": "12Au"}}, "ground_state": {"method": "r²SCAN+U", "program": "dft", "energy_above_hull_meV_per_atom": 0, "magnetic_order": "antiferromagnetic"}, "notes_on_the_results": {"notes": ["The lines' areas aren't calculated. The DFT code gives a magnet's only in a GGA, and in PBEsol without a U this one has no gap, or almost none.", "A separate calculation of its harmonic spectrum, by frozen waves, found no imaginary mode at its own wavevectors.", "The remaining notes are on the crystal's structure and ground state.", "The crystal's relaxation began in space group R-3 with 8 atoms in the primitive cell, and didn't keep that symmetry."]}, "run_times": {"this_property": ["r²SCAN+U finite-difference Γ-point phonons with their ground state (16 atoms, 72 k-points, spin-polarised): 12 min on 16 vCPUs (Intel Xeon).", "PBEsol single point (16 atoms, 60 k-points, spin-polarised): 20 s on 4 vCPUs (Intel Xeon).", "Together these used 3.1 vCPU-hours."]}}